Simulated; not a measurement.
{"material": "amorphous Y₀.₈Al₀.₂O₁.₅ on SiGe", "family": "amorphous insulators on silicon, germanium and other cubic channels", "design": {"channel": "SiGe", "host": "Y", "guest": "Al", "share": 0.2, "nitrogen": 0}, "what": "one cell of amorphous Y₀.₈Al₀.₂O₁.₅", "formula": "Al8Y32O60", "method": "Quenched from the melt with the learned potential PET-MAD, which also gave the vibrations, and relaxed with its cell in r²SCAN (our DFT code). The gap with vibrations is from one snapshot, so its difference from the gap at rest is noisy. A gap is at Γ. It passes over one filled level for every 20 anions, and up to as many empty ones that are spread over fewer than ten atoms. The optical permittivity is from r²SCAN in VASP.", "check_against_measurements": {"summary": "This method failed its check, against internal photoemission from one group on 12 channels and photoemission from seven groups on silicon. Between channels, a change in the insulator's conduction edge over the channel's valence edge was 0.68 eV off (root mean square), where 0.5 was allowed and predicting no change gives 0.70. A change of insulator was 0.69 eV off for electrons, against 0.64, and 0.87 for holes, against 0.92. Without silica, both were about twice as far off as predicting no change. Against internal photoemission, the conduction edges of insulators other than silica lay 0.5 eV too low on silicon, on average, and 0.5 eV too high on germanium. Barriers for holes were 0.7 eV too high on average, and Al₂O₃'s and HfO₂'s on silicon 0.9 to 2.3 eV too high. Nine of the alloy channels weren't compared, SiGe among them. The channel's gap, which the barrier for electrons subtracts, is unchecked, as are the density, the permittivity and the bonds.", "properties": {}}, "caveats": ["By our own rule, a cell is partly crystallised if its cations' strongest Bragg peak is over half a perfect crystal's. Glassy ones have 0.15 to 0.4 of it, and some lie between.", "The hybrid's gaps of these glasses can miss those of real films by about 2 eV either way. Silica's is 9.9 eV against a measured 8.9 (Afanas'ev and Stesmans, 2000)."], "quench_ps": 13.8, "partly_crystallised": false, "density_g_cm3": 4.573, "optical_permittivity_zz": 3.563, "gap_ev": {"r2scan": 4.048, "hse06": 5.049, "dielectric_dependent_pbe0": 6.063, "dielectric_dependent_pbe0_with_vibrations": 5.699}, "cations": {"Al": {"anions_around": 4.25, "median_bond_angstrom": 1.783}, "Y": {"anions_around": 6.062, "median_bond_angstrom": 2.286}}, "largest_force_left_ev_angstrom": 0.023, "structure_from_learned_potential": {"lattice_angstrom": [[11.393, 0.0, 0.0], [0.0, 11.393, 0.0], [0.0, 0.0, 11.393]], "sites_fractional": [["O", 0.9668, 0.8597, 0.4883], ["Y", 0.7212, 0.5882, 0.2898], ["Y", 0.233, 0.9702, 0.6943], ["Y", 0.8875, 0.0249, 0.4114], ["O", 0.3274, 0.0919, 0.8276], ["O", 0.3003, 0.0291, 0.532], ["O", 0.1583, 0.6038, 0.8034], ["Y", 0.0093, 0.9723, 0.8936], ["Al", 0.3099, 0.1578, 0.1917], ["Y", 0.6552, 0.5098, 0.8981], ["O", 0.1696, 0.6058, 0.159], ["O", 0.5477, 0.9834, 0.6171], ["Y", 0.7604, 0.1708, 0.95], ["Y", 0.5252, 0.325, 0.0926], ["O", 0.933, 0.1061, 0.009], ["O", 0.3906, 0.2855, 0.226], ["O", 0.5204, 0.2571, 0.6523], ["O", 0.6843, 0.1999, 0.14], ["Y", 0.2759, 0.3838, 0.6315], ["O", 0.4228, 0.8058, 0.0445], ["Y", 0.3263, 0.9251, 0.3673], ["Al", 0.9092, 0.8588, 0.6414], ["O", 0.0965, 0.1017, 0.7767], ["O", 0.6184, 0.4234, 0.2316], ["O", 0.1735, 0.5098, 0.5341], ["Y", 0.3519, 0.5474, 0.8621], ["O", 0.8971, 0.7172, 0.2505], ["Y", 0.4894, 0.1999, 0.8277], ["O", 0.1626, 0.9404, 0.0147], ["Y", 0.1147, 0.6776, 0.6208], ["O", 0.1109, 0.2655, 0.5153], ["O", 0.7211, 0.4753, 0.7241], ["Y", 0.0033, 0.4287, 0.4445], ["O", 0.4696, 0.7856, 0.3692], ["O", 0.6225, 0.7005, 0.1654], ["O", 0.1118, 0.3551, 0.7524], ["O", 0.4796, 0.1363, 0.0212], ["Y", 0.348, 0.9709, 0.9886], ["O", 0.9379, 0.5102, 0.8498], ["O", 0.753, 0.6618, 0.9475], ["O", 0.8522, 0.1512, 0.5535], ["Y", 0.2015, 0.2358, 0.8885], ["Y", 0.4295, 0.6898, 0.1984], ["O", 0.6807, 0.1143, 0.7804], ["Y", 0.0439, 0.1151, 0.1701], ["O", 0.3791, 0.5371, 0.6685], ["Al", 0.0884, 0.4753, 0.8495], ["O", 0.5216, 0.6269, 0.8699], ["O", 0.5574, 0.749, 0.6067], ["Al", 0.71, 0.9707, 0.7248], ["O", 0.5083, 0.0228, 0.3702], ["O", 0.6283, 0.258, 0.4383], ["Y", 0.8252, 0.8661, 0.1543], ["O", 0.3509, 0.3454, 0.8281], ["O", 0.2059, 0.1378, 0.3074], ["O", 0.3684, 0.0159, 0.1834], ["O", 0.8537, 0.2769, 0.799], ["O", 0.6811, 0.9467, 0.053], ["O", 0.3724, 0.5528, 0.3399], ["Y", 0.4196, 0.6491, 0.516], ["O", 0.0124, 0.6288, 0.446], ["O", 0.2445, 0.7904, 0.2643], ["O", 0.882, 0.7029, 0.6669], ["O", 0.3643, 0.8544, 0.7652], ["O", 0.923, 0.1809, 0.2984], ["Y", 0.6221, 0.8823, 0.451], ["Y", 0.5767, 0.0419, 0.1823], ["Y", 0.5998, 0.7819, 0.9744], ["Y", 0.9063, 0.7052, 0.8605], ["O", 0.062, 0.8559, 0.7135], ["Al", 0.9139, 0.7379, 0.4038], ["Y", 0.7596, 0.2848, 0.2973], ["O", 0.6249, 0.3219, 0.9263], ["Al", 0.2078, 0.2659, 0.3955], ["O", 0.2108, 0.2006, 0.0798], ["Y", 0.7057, 0.6271, 0.5973], ["O", 0.1536, 0.3896, 0.313], ["O", 0.6172, 0.874, 0.8062], ["Al", 0.5032, 0.8596, 0.7047], ["Y", 0.4636, 0.1336, 0.5177], ["O", 0.7618, 0.7166, 0.437], ["Y", 0.1035, 0.7946, 0.1352], ["O", 0.9004, 0.3938, 0.6032], ["O", 0.9926, 0.9436, 0.2306], ["O", 0.2511, 0.749, 0.5094], ["O", 0.5951, 0.5411, 0.4617], ["O", 0.7387, 0.9614, 0.3078], ["O", 0.8534, 0.9196, 0.7857], ["Y", 0.1901, 0.6184, 0.3539], ["O", 0.4085, 0.4882, 0.0562], ["O", 0.9552, 0.8154, 0.0059], ["O", 0.3453, 0.2932, 0.4683], ["Y", 0.9972, 0.2181, 0.6601], ["Y", 0.4925, 0.3974, 0.3782], ["Al", 0.8651, 0.4219, 0.7489], ["O", 0.1543, 0.4162, 0.9716], ["Y", 0.7098, 0.2613, 0.6256], ["O", 0.7713, 0.9246, 0.5843], ["O", 0.8474, 0.4476, 0.3332], ["Y", 0.2388, 0.4297, 0.1384]]}, "structure_after_r2scan": {"lattice_angstrom": [[11.375, 0.378, 0.144], [0.378, 11.385, -0.164], [0.144, -0.164, 11.291]], "sites_fractional": [["O", 0.9375, 0.8562, 0.4919], ["Y", 0.703, 0.5932, 0.2989], ["Y", 0.2145, 0.9274, 0.65], ["Y", 0.91, 0.0241, 0.3899], ["O", 0.3491, 0.1077, 0.8297], ["O", 0.2852, 0.0258, 0.5137], ["O", 0.1125, 0.6044, 0.8146], ["Y", 0.0203, 0.9723, 0.8835], ["Al", 0.3478, 0.1611, 0.1574], ["Y", 0.7001, 0.5125, 0.9071], ["O", 0.1894, 0.6096, 0.1567], ["O", 0.518, 0.9828, 0.6205], ["Y", 0.7787, 0.1895, 0.9457], ["Y", 0.5325, 0.3437, 0.1032], ["O", 0.9525, 0.117, 0.0], ["O", 0.3942, 0.2944, 0.2327], ["O", 0.5181, 0.2593, 0.6552], ["O", 0.6981, 0.2031, 0.1357], ["Y", 0.2788, 0.4005, 0.6432], ["O", 0.3705, 0.7633, 0.0172], ["Y", 0.3414, 0.9434, 0.3397], ["Al", 0.8876, 0.8549, 0.6495], ["O", 0.1103, 0.0851, 0.755], ["O", 0.6176, 0.4248, 0.2483], ["O", 0.1638, 0.5053, 0.5325], ["Y", 0.3725, 0.5803, 0.8725], ["O", 0.8617, 0.717, 0.2552], ["Y", 0.4889, 0.2253, 0.8402], ["O", 0.1766, 0.9675, 0.0034], ["Y", 0.088, 0.6627, 0.6216], ["O", 0.1109, 0.256, 0.4826], ["O", 0.7187, 0.4597, 0.7191], ["Y", 0.0056, 0.4244, 0.427], ["O", 0.476, 0.7957, 0.3844], ["O", 0.5921, 0.6658, 0.1547], ["O", 0.1061, 0.3527, 0.7441], ["O", 0.4715, 0.1703, 0.0405], ["Y", 0.3614, 0.9626, 0.9547], ["O", 0.9113, 0.4981, 0.8482], ["O", 0.7698, 0.6808, 0.9682], ["O", 0.866, 0.1273, 0.5527], ["Y", 0.1959, 0.2281, 0.8789], ["Y", 0.4056, 0.6588, 0.1862], ["O", 0.6753, 0.1172, 0.8019], ["Y", 0.0715, 0.1132, 0.1565], ["O", 0.3646, 0.5589, 0.6783], ["Al", 0.0683, 0.4658, 0.854], ["O", 0.5525, 0.6209, 0.8678], ["O", 0.5485, 0.7508, 0.6263], ["Al", 0.7003, 0.965, 0.7725], ["O", 0.5119, 0.037, 0.3741], ["O", 0.6463, 0.261, 0.4407], ["Y", 0.8507, 0.861, 0.1446], ["O", 0.3359, 0.3643, 0.8381], ["O", 0.241, 0.1345, 0.2845], ["O", 0.4008, 0.0025, 0.1553], ["O", 0.8613, 0.2649, 0.7818], ["O", 0.6808, 0.9232, 0.0734], ["O", 0.371, 0.5588, 0.3553], ["Y", 0.4151, 0.6673, 0.5192], ["O", 0.0038, 0.6277, 0.4363], ["O", 0.2538, 0.7915, 0.271], ["O", 0.8763, 0.6967, 0.6735], ["O", 0.3471, 0.8584, 0.7692], ["O", 0.9398, 0.1841, 0.2867], ["Y", 0.6225, 0.8888, 0.4647], ["Y", 0.5978, 0.0509, 0.1932], ["Y", 0.5978, 0.7711, 0.9953], ["Y", 0.9238, 0.7052, 0.865], ["O", 0.0409, 0.8499, 0.711], ["Al", 0.8924, 0.7339, 0.4063], ["Y", 0.7702, 0.2898, 0.2948], ["O", 0.638, 0.3398, 0.9369], ["Al", 0.2263, 0.2671, 0.3762], ["O", 0.2259, 0.2094, 0.0696], ["Y", 0.6938, 0.6215, 0.6119], ["O", 0.1617, 0.394, 0.3006], ["O", 0.5763, 0.898, 0.84], ["Al", 0.4908, 0.8697, 0.7153], ["Y", 0.4418, 0.1311, 0.5327], ["O", 0.746, 0.7143, 0.4537], ["Y", 0.1568, 0.8022, 0.1077], ["O", 0.9041, 0.3808, 0.5846], ["O", 0.0167, 0.9405, 0.221], ["O", 0.2274, 0.7546, 0.5322], ["O", 0.5862, 0.5443, 0.4757], ["O", 0.7523, 0.9671, 0.3109], ["O", 0.8429, 0.9106, 0.8203], ["Y", 0.1855, 0.6247, 0.3547], ["O", 0.4019, 0.4948, 0.0579], ["O", 0.9932, 0.8137, 0.0027], ["O", 0.3434, 0.299, 0.475], ["Y", 0.0136, 0.2076, 0.6347], ["Y", 0.4959, 0.3952, 0.3964], ["Al", 0.8669, 0.4083, 0.7313], ["O", 0.1099, 0.3988, 0.9807], ["Y", 0.7126, 0.2444, 0.6238], ["O", 0.7414, 0.9147, 0.6266], ["O", 0.8451, 0.4552, 0.324], ["Y", 0.2306, 0.4196, 0.1213]]}, "run_times": ["r²SCAN and HSE06 on the channel's crystal in our DFT code (8 atoms): 40 s on 16 vCPUs (AMD EPYC).", "melt, quench and vibrations of the glass with PET-MAD, 6 runs (100 atoms): 1,628 to 1,835 s each on 4 vCPUs (AMD EPYC, Intel Xeon).", "r²SCAN relaxation of the glass in our DFT code, 6 runs (100 atoms): 88 to 340 s each on 16 vCPUs (AMD EPYC, Intel Xeon).", "levels of the glass in our DFT code, once with HSE06 and twice with dielectric-dependent PBE0, 6 runs (100 atoms): 212 to 380 s each on 16 vCPUs (AMD EPYC, Intel Xeon).", "melt and quench of the insulator on the channel with PET-MAD, 10 runs (229 atoms): 735 to 2,636 s each on 16 vCPUs (AMD EPYC, Intel Xeon).", "r²SCAN relaxation of the stack in our DFT code, 10 runs (229 atoms): 164 to 574 s each on 16 vCPUs (AMD EPYC, Intel Xeon)."]}